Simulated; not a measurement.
{"formula": "Sr(NH2)2", "space_group": "P2_1/c", "property": "lattice thermal conductivity", "of": {"temperature_K": 600}, "method": {"name": "the phonons' Boltzmann equation with three-phonon, four-phonon and isotope scattering, and wave-like tunnelling between branches, on forces from r²SCAN", "program": "The DFT code, phono3py 4.13 and FourPhonon 1.3, with our own scripts for the force constants", "known_error": "In our tests near 300 K, some in PBEsol, crystals that were too anharmonic for this method or had imaginary modes came out at 0.3 to 4 times the measured value."}, "notes": ["The crystal is taken as perfectly ordered, and any mixing of its elements on one kind of site, as in a solid solution, would usually lower the conductivity, and greatly if their masses differ widely.", "An element's sites are numbered in the order in which the structure lists them.", "Wavevectors q are in the reciprocal axes of the conventional cell.", "The remaining notes are on the crystal's structure and ground state.", "The gap in r²SCAN is typically 20 to 30% too narrow, by our tests."], "caution": "Some of these results are doubtful; see the notes after them.", "values": {"conductivity_W_per_m_K": null}, "structure": {"cell": {"a": 6.734, "b": 7.682, "c": 6.644, "beta": 109.59}, "sites": [["Sr", "4e", 0.2498, 0.1218, 0.0013], ["N", "4e", 0.0077, 0.646, 0.2798], ["N", "4e", 0.4738, 0.1137, 0.7482], ["H", "4e", 0.0417, 0.5998, 0.1508], ["H", "4e", 0.1232, 0.737, 0.342], ["H", "4e", 0.3971, 0.6771, 0.7642], ["H", "4e", 0.4324, 0.0309, 0.6201]], "relaxed_in": "r²SCAN", "starting_structure": "a calculated one from the Materials Project"}, "ground_state": {"method": "r²SCAN", "program": "dft", "energy_above_hull_meV_per_atom": 0, "magnetic_order": "none"}, "notes_on_the_results": {"notes": ["The conductivity isn't settled, since in displacements as large as thermal motion's at 600 K the cubic forces are 30.9% of the harmonic ones, and we trust force constants of the lattice at rest only up to 30%. The fitted force constants give no imaginary phonon.", "Its phonons' widths are on average 100.0% of their frequencies, counting none as over 100%, where we trust this perturbation theory only up to 8%. Without four-phonon scattering, whose calculated rates are unsure once they are so high, the mean width would be 14.0%. The solution itself came to 1.51 W/(m K), as a mean over directions. That and the figures below may be far off, and count as no values. In our tests, crystals that were too anharmonic mostly came out at 0.4 to 0.9 times their measured conductivities, but CuI at 4 times. The force constants were fitted to the forces in 70 randomly displaced supercells, with Born charges found by perturbation theory with r²SCAN.", "By direction, the solution came to 1.36 W/(m K) along a, 1.60 along b and 1.51 along c, and its principal values are 1.35, 1.57 and 1.60. The lowest lies 12° from a.", "The heat capacity is 2.56 MJ/(m³ K). In displacements as large as classical thermal motion's, the cubic forces are 31% of the harmonic ones. The strongest bonds set that figure, which says little of a loosely held atom. Over all the modes, most of which carry little heat, the phonons' widths are on average 100.0% of their frequencies, and would be 14.0% without four-phonon scattering. Four-phonon collisions make 99% of the scattering of those that carry the heat.", "Half of the heat is carried by phonons below 27 cm⁻¹, and nine tenths below 48, in a spectrum that reaches 3460 and whose widest gap runs from 1550 to 3377. Half is carried by free paths of over 0.06 nm, in modes that hold 0.40% of the heat capacity. Half is carried by phonons that are faster than 3.8 km/s, and half by those that live longer than 0.02 ps. These medians follow whichever modes still carry the heat, so more scattering can raise them.", "By frequency, 26% of the heat is carried below 20 cm⁻¹, and from there, in steps of 10 cm⁻¹, the shares are 31, 22, 13, 3 and 1%, with 5% above 70. By branch, counted from the lowest at each wavevector, the first 6 carry 65, 26, 4, 1, 0 and 0%, and the other 78 together 4%.", "These are the 8 modes with the largest shares of the heat on this mesh of 175 wavevectors, each with its number of equivalent wavevectors, its frequency, speed and lifetime, and their joint share: branch 1 at q = (0, 1/5, 1/7), ×4, 13 cm⁻¹, 4.3 km/s, 0.03 ps, 8.2%; branch 1 at q = (1/5, 1/5, 1/7), ×4, 26 cm⁻¹, 4.8 km/s, 0.02 ps, 6.6%; branch 1 at q = (0, 1/5, 0), ×2, 14 cm⁻¹, 1.8 km/s, 0.17 ps, 4.7%; branch 1 at q = (0, 1/5, 2/7), ×4, 20 cm⁻¹, 4.0 km/s, 0.02 ps, 4.5%; branch 1 at q = (1/5, 2/5, 0), ×4, 37 cm⁻¹, 4.7 km/s, 0.02 ps, 4.3%; branch 1 at q = (0, 2/5, 2/7), ×4, 26 cm⁻¹, 4.2 km/s, 0.02 ps, 3.6%; branch 1 at q = (0, 0, 1/7), ×2, 17 cm⁻¹, 2.8 km/s, 0.05 ps, 3.0%; branch 1 at q = (1/5, 0, 0), ×2, 26 cm⁻¹, 2.6 km/s, 0.05 ps, 3.0%. The modes nearest Γ also stand for the longer waves that the mesh misses, so their shares, and those of the lowest frequencies, depend on the mesh. The four-phonon rates are sampled at random, so the lifetime and share of a mode that is scattered mostly that way can be far off.", "It would be 41% higher without four-phonon scattering, the same with one isotope of each element, and the same by relaxation times. Tunnelling between modes gives 100% of it, or 1.5 W/(m K), which is left out of the shares of the heat above. In grains of 100 nm, whose walls scatter every phonon, it is 1.51 W/(m K), or 100% as much. That includes 1.5 W/(m K) of tunnelling, which was calculated again with the walls' scattering added to the modes' widths. Of the heat in those grains, tunnelling aside, half is carried below 27 cm⁻¹ and nine tenths below 48, and the lowest three branches carry 95%. With tunnelling, the conductivity within such a grain is 1.36 W/(m K) along a, 1.60 along b and 1.51 along c. Tunnelling isn't calculated again for the mean values without four-phonon scattering and with one isotope of each element, but is held at 1.5 W/(m K).", "By the fitted force constants, the lowest optical mode at Γ is 45 cm⁻¹, with 65% of its kinetic energy on N (33% on N2 and 32% on N1) and 34% on H; and the lowest mode of the waves that double the cell, at q = (0, 1/2, 1/2), is 22 cm⁻¹, with 85% of its kinetic energy on Sr and 12% on N. Under 40 cm⁻¹ the fit can be off by tens of cm⁻¹, and can hide a weak instability. A mode can be low because its atoms are heavy, so these shares needn't show which atom is held most loosely.", "At 600 K its phonons are strongly damped. Heat then also shifts their frequencies, which is left out, and can change the value by a third or more. The widths and the four-phonon share may be too high, and the conductivity too low, since the crystal has stiff bonds, with phonons up to 3460 cm⁻¹, and where such bonds swing, as in a molecular ion, this method can overstate four-phonon scattering. Hydrogen's zero-point motion is large, and its effect on the force constants is left out. In our test, r²SCAN gave LiH 1.5 times its measured conductivity, and NaH 3 times a pressed pellet's.", "In its harmonic spectrum, by frozen waves, a mode at Γ or on the zone's boundary is too soft, beside the calculation's noise, to be sure of its frequency or that it's real."]}, "run_times": {"this_property": ["Drawing of randomly displaced supercells: 3 s on 4 vCPUs (AMD EPYC).", "r²SCAN single point, 74 runs: from 5 s (140 atoms, 2 k-points) to 19 s (140 atoms, 6 k-points) on 16 vCPUs (AMD EPYC), summing to 13 min.", "r²SCAN DFPT permittivity and Born charges with their ground state (28 atoms, 48 k-points, further k-points of its own for the field's response): 23 s on 16 vCPUs (AMD EPYC).", "phono3py and FourPhonon, phonon Boltzmann transport with three-phonon scattering and randomly sampled four-phonon processes, after a fit of force constants to given forces (28 atoms, 175 three-phonon q-points): 7.1 min on 16 vCPUs (AMD EPYC).", "Together these used 5.6 vCPU-hours."]}}